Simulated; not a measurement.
{"series": "Core levels of the products of the adsorption of the chlorosilanes on bare bixbyite In₂O₃(111)", "what_changes": "the number of Cl", "about": "These values are gathered from the members' own records, and the series may have further members that aren't given here. A pair of members is compared in the methods that have both. The methods disagree on it if two put it in opposite orders, each by more than any stated margin, and it's otherwise too close to tell if one is within that margin. Signs are counted likewise. A percentage is null where the mean size is within the margin. Agreement between methods doesn't show that they're right.", "quantities": [{"quantity": "Si 2p3/2 binding energy from the clean face's vacuum level, in eV", "methods_and_checks": ["Plane-wave PAW DFT in VASP 6.6.1, as the difference of total energies with and without a core hole, corrected on a surface for the hole's periodic images. Each functional takes the same structure, which r²SCAN+rVV10 in our DFT code relaxed, mostly from a learned potential's proposal. Each element's binding energies are tied to one measured line, so the functionals' agreement on their size shows little, and it's their changes between members that test them. The runs have a frozen core, and on our test molecules r²SCAN's 2p shifts of Al, Si, P and S were on average 6 to 7% larger than all-electron PySCF's, by up to 0.6 eV, and some metals' were off by as large a share or more. A small shift whose initial- and final-state parts nearly cancel can be off by a larger one. A member with unlike atoms of an element gives the sort that its note names. Unless the quantity names an element, that atom can be of another element from one member to the next, as the one that binds comes first. Outside metals each face has its own zero, its vacuum level, so a change of binding energy between faces includes that of their potentials, and spectra wouldn't show it as it stands. Members can differ in their site and coverage, and their own records have the known errors."], "members": [{"member": "SiH2Cl2", "note": "2p3/2 of Si in ClH2Si, bonded to 2 H and Cl, and to O of the surface; its sort is unchecked against measurements", "r²SCAN": 107.71, "HSE06": 107.76, "PBEsol": 107.54}, {"member": "SiHCl3", "note": "2p3/2 of Si in Cl2HSi, bonded to H and 2 Cl, and to O of the surface; its sort is unchecked against measurements", "r²SCAN": 108.27, "HSE06": 108.33, "PBEsol": 108.06}, {"member": "SiCl4", "note": "2p3/2 of Si in Cl3Si, bonded to 3 Cl, and to O of the surface; its sort is unchecked against measurements", "r²SCAN": 108.83, "HSE06": 108.9, "PBEsol": 108.57}], "agreement": {"margin": 0.1, "all methods": {"on_each_member's_sign": {"agree": 3, "disagree": 0}, "on_each_pair's_order": {"agree": 3, "disagree": 0}}, "HSE06 against r²SCAN": {"on_each_member's_sign": {"agree": 3, "disagree": 0}, "on_each_pair's_order": {"agree": 3, "disagree": 0}, "mean_difference": 0.06, "mean_absolute_difference_as_percent_of_the_mean_size": 0.1, "mean_absolute_difference_in_changes_between_members_as_percent_of_their_mean_size": 1.8}, "PBEsol against r²SCAN": {"on_each_member's_sign": {"agree": 3, "disagree": 0}, "on_each_pair's_order": {"agree": 3, "disagree": 0}, "mean_difference": -0.213, "mean_absolute_difference_as_percent_of_the_mean_size": 0.2, "mean_absolute_difference_in_changes_between_members_as_percent_of_their_mean_size": 8.0}}}, {"quantity": "shift of the named atom's line from the free molecule's, in eV", "methods_and_checks": ["Plane-wave PAW DFT in VASP 6.6.1, as the difference of total energies with and without a core hole, corrected on a surface for the hole's periodic images. Each functional takes the same structure, which r²SCAN+rVV10 in our DFT code relaxed, mostly from a learned potential's proposal. Each element's binding energies are tied to one measured line, so the functionals' agreement on their size shows little, and it's their changes between members that test them. The runs have a frozen core, and on our test molecules r²SCAN's 2p shifts of Al, Si, P and S were on average 6 to 7% larger than all-electron PySCF's, by up to 0.6 eV, and some metals' were off by as large a share or more. A small shift whose initial- and final-state parts nearly cancel can be off by a larger one. A member with unlike atoms of an element gives the sort that its note names. Unless the quantity names an element, that atom can be of another element from one member to the next, as the one that binds comes first. Outside metals each face has its own zero, its vacuum level, so a change of binding energy between faces includes that of their potentials, and spectra wouldn't show it as it stands. Members can differ in their site and coverage, and their own records have the known errors."], "members": [{"member": "SiH2Cl2", "note": "2p3/2 of Si in ClH2Si, bonded to 2 H and Cl, and to O of the surface; counted from free SiH2Cl2's Si bonded to 2 H and 2 Cl; its sort is unchecked against measurements", "r²SCAN": -1.14, "HSE06": -1.12, "PBEsol": -1.2}, {"member": "SiHCl3", "note": "2p3/2 of Si in Cl2HSi, bonded to H and 2 Cl, and to O of the surface; counted from free SiHCl3's Si bonded to H and 3 Cl; its sort is unchecked against measurements", "r²SCAN": -1.28, "HSE06": -1.28, "PBEsol": -1.33}, {"member": "SiCl4", "note": "2p3/2 of Si in Cl3Si, bonded to 3 Cl, and to O of the surface; counted from free SiCl4's Si bonded to 4 Cl; its sort is unchecked against measurements", "r²SCAN": -1.37, "HSE06": -1.38, "PBEsol": -1.42}], "agreement": {"margin": 0.1, "all methods": {"on_each_member's_sign": {"agree": 3, "disagree": 0}, "on_each_pair's_order": {"agree": 2, "disagree": 0, "too_close_to_tell": 1}}, "HSE06 against r²SCAN": {"on_each_member's_sign": {"agree": 3, "disagree": 0}, "on_each_pair's_order": {"agree": 2, "disagree": 0, "too_close_to_tell": 1}, "mean_difference": 0.00333, "mean_absolute_difference_as_percent_of_the_mean_size": 0.8, "mean_absolute_difference_in_changes_between_members_as_percent_of_their_mean_size": 13.0}, "PBEsol against r²SCAN": {"on_each_member's_sign": {"agree": 3, "disagree": 0}, "on_each_pair's_order": {"agree": 2, "disagree": 0, "too_close_to_tell": 1}, "mean_difference": -0.0533, "mean_absolute_difference_as_percent_of_the_mean_size": 4.2, "mean_absolute_difference_in_changes_between_members_as_percent_of_their_mean_size": 4.3}}}, {"quantity": "Cl 2p3/2 binding energy from the clean face's vacuum level, in eV", "methods_and_checks": ["Plane-wave PAW DFT in VASP 6.6.1, as the difference of total energies with and without a core hole, corrected on a surface for the hole's periodic images. Each functional takes the same structure, which r²SCAN+rVV10 in our DFT code relaxed, mostly from a learned potential's proposal. Each element's binding energies are tied to one measured line, so the functionals' agreement on their size shows little, and it's their changes between members that test them. The runs have a frozen core, and on our test molecules r²SCAN's 2p shifts of Al, Si, P and S were on average 6 to 7% larger than all-electron PySCF's, by up to 0.6 eV, and some metals' were off by as large a share or more. A small shift whose initial- and final-state parts nearly cancel can be off by a larger one. A member with unlike atoms of an element gives the sort that its note names. Unless the quantity names an element, that atom can be of another element from one member to the next, as the one that binds comes first. Outside metals each face has its own zero, its vacuum level, so a change of binding energy between faces includes that of their potentials, and spectra wouldn't show it as it stands. Members can differ in their site and coverage, and their own records have the known errors."], "members": [{"member": "SiH2Cl2", "note": "2p3/2 of Cl, bonded to 2 In of the surface; its sort is unchecked against measurements", "r²SCAN": 203.38, "HSE06": 203.34, "PBEsol": 203.4}, {"member": "SiHCl3", "note": "2p3/2 of Cl, bonded to 2 In of the surface; its sort is unchecked against measurements", "r²SCAN": 203.37, "HSE06": 203.33, "PBEsol": 203.4}, {"member": "SiCl4", "note": "2p3/2 of Cl, bonded to 2 In of the surface; its sort is unchecked against measurements", "r²SCAN": 203.36, "HSE06": 203.32, "PBEsol": 203.39}], "agreement": {"margin": 0.1, "all methods": {"on_each_member's_sign": {"agree": 3, "disagree": 0}, "on_each_pair's_order": {"agree": 0, "disagree": 0, "too_close_to_tell": 3}}, "HSE06 against r²SCAN": {"on_each_member's_sign": {"agree": 3, "disagree": 0}, "on_each_pair's_order": {"agree": 0, "disagree": 0, "too_close_to_tell": 3}, "mean_difference": -0.04, "mean_absolute_difference_as_percent_of_the_mean_size": 0.0, "mean_absolute_difference_in_changes_between_members_as_percent_of_their_mean_size": null}, "PBEsol against r²SCAN": {"on_each_member's_sign": {"agree": 3, "disagree": 0}, "on_each_pair's_order": {"agree": 0, "disagree": 0, "too_close_to_tell": 3}, "mean_difference": 0.0267, "mean_absolute_difference_as_percent_of_the_mean_size": 0.0, "mean_absolute_difference_in_changes_between_members_as_percent_of_their_mean_size": null}}}, {"quantity": "shift from the substrate's own line, of a surface atom that the species has changed, in eV", "methods_and_checks": ["Plane-wave PAW DFT in VASP 6.6.1, as the difference of total energies with and without a core hole, corrected on a surface for the hole's periodic images. Each functional takes the same structure, which r²SCAN+rVV10 in our DFT code relaxed, mostly from a learned potential's proposal. Each element's binding energies are tied to one measured line, so the functionals' agreement on their size shows little, and it's their changes between members that test them. The runs have a frozen core, and on our test molecules r²SCAN's 2p shifts of Al, Si, P and S were on average 6 to 7% larger than all-electron PySCF's, by up to 0.6 eV, and some metals' were off by as large a share or more. A small shift whose initial- and final-state parts nearly cancel can be off by a larger one. A member with unlike atoms of an element gives the sort that its note names. Unless the quantity names an element, that atom can be of another element from one member to the next, as the one that binds comes first. Outside metals each face has its own zero, its vacuum level, so a change of binding energy between faces includes that of their potentials, and spectra wouldn't show it as it stands. Members can differ in their site and coverage, and their own records have the known errors."], "members": [{"member": "SiH2Cl2", "note": "3d5/2 of surface In bonded to 5 O, and to Cl of the species; its sort is unchecked against measurements", "r²SCAN": -0.03, "HSE06": -0.05, "PBEsol": -0.02}, {"member": "SiHCl3", "note": "3d5/2 of surface In bonded to 5 O, and to Cl of the species; its sort is unchecked against measurements", "r²SCAN": -0.02, "HSE06": -0.04, "PBEsol": -0.01}, {"member": "SiCl4", "note": "3d5/2 of surface In bonded to 5 O, and to Cl of the species; its sort is unchecked against measurements", "r²SCAN": -0.03, "HSE06": -0.05, "PBEsol": -0.02}], "agreement": {"margin": 0.1, "all methods": {"on_each_member's_sign": {"agree": 0, "disagree": 0, "too_close_to_tell": 3}, "on_each_pair's_order": {"agree": 0, "disagree": 0, "too_close_to_tell": 3}}, "HSE06 against r²SCAN": {"on_each_member's_sign": {"agree": 0, "disagree": 0, "too_close_to_tell": 3}, "on_each_pair's_order": {"agree": 0, "disagree": 0, "too_close_to_tell": 3}, "mean_difference": -0.02, "mean_absolute_difference_as_percent_of_the_mean_size": null, "mean_absolute_difference_in_changes_between_members_as_percent_of_their_mean_size": null}, "PBEsol against r²SCAN": {"on_each_member's_sign": {"agree": 0, "disagree": 0, "too_close_to_tell": 3}, "on_each_pair's_order": {"agree": 0, "disagree": 0, "too_close_to_tell": 3}, "mean_difference": 0.01, "mean_absolute_difference_as_percent_of_the_mean_size": null, "mean_absolute_difference_in_changes_between_members_as_percent_of_their_mean_size": null}}}]}